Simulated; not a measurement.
{"formula": "KNaTl2Cl4", "space_group": "P2/m", "property": "relaxed structure and formation energy", "method": {"name": "r²SCAN+rVV10", "program": "our DFT code"}, "notes": ["A learned potential took the relaxation's first steps, and DFT finished it. No distortion of lower symmetry was looked for, except any that an order of spins or orbitals brings, so the crystal may be unstable against one.", "The values with spin–orbit coupling rest on a further run, with no atom moved. All the others leave it out. In our tests on six compounds, our DFT code and VASP differed by 0.01 eV per atom on average in the coupling's effect on the formation energy.", "The hull is built from a list of measured and predicted phases of these elements, in the same method. Most of those were relaxed by a learned potential and then loosely by DFT, which in a few left the potential's cell as it was.", "Without spin–orbit coupling, which lowers free atoms of Tl, Pb, Bi and Po, the cohesive energy is too high.", "A label such as Tl1 counts that element's sites, in the structure's order.", "The formation energy is relative to bcc K, bcc Na, hcp Tl and Cl₂ molecules.", "Our list of phases has no other structure of this formula, so none was compared.", "Without spin–orbit coupling, the gap in r²SCAN+rVV10 of a halide of Tl or Pb is typically about 10% too narrow.", "With spin–orbit coupling a gap in r²SCAN+rVV10 is usually too narrow, so it needn't be nearer the real one than the gap without."], "values": {"formation_energy_eV_per_atom": -1.675, "energy_above_hull_meV_per_atom": 41, "cohesive_energy_eV_per_atom": 3.18, "band_gap_eV": 3.37, "gap_is_direct": false, "least_direct_gap_eV": 3.79, "density_g_per_cm3": 4.38, "volume_Å3_per_atom": 29.0, "magnetic_order": "none", "formation_energy_with_spin_orbit_eV_per_atom": -1.631, "band_gap_with_spin_orbit_eV": 3.17, "least_direct_gap_with_spin_orbit_eV": 3.56, "dimensions_of_bonding": 3, "is_polar": false, "nearest_neighbours_Å": {"Na–Cl": 2.89, "K–Cl": 3.03, "Tl–Cl": 3.13}, "neighbours": {"K": "6 Cl at 3.03 Å [KCl₆ octahedron, angles 85 to 95°]", "Na": "6 Cl (2 at 2.89 and 4 at 2.92 Å) [NaCl₆ octahedron, angles 86 to 94°]", "Tl1": "6 Cl (4 at 3.24 and 2 at 3.26 Å) [TlCl₆ octahedron, angles 83 to 97°]", "Tl2": "6 Cl at 3.13 Å [TlCl₆ octahedron, angles 82 to 98°]", "Cl1": "2 Na at 2.92 Å, 1 K at 3.03 Å and 3 Tl (1 at 3.13 and 2 at 3.24 Å)", "Cl2": "1 Na at 2.89 Å, 2 K at 3.03 Å and 3 Tl (2 at 3.13 and 1 at 3.26 Å)"}, "lowest_mixture_of_other_formulas": [{"formula": "TlCl", "space_group": "Pm-3m", "share_of_atoms": 0.5, "formation_energy_eV_per_atom": -1.214, "structure_is_from": "the Materials Project"}, {"formula": "KCl", "space_group": "Fm-3m", "share_of_atoms": 0.25, "formation_energy_eV_per_atom": -2.288, "structure_is_from": "the Materials Project"}, {"formula": "NaCl", "space_group": "Fm-3m", "share_of_atoms": 0.25, "formation_energy_eV_per_atom": -2.147, "structure_is_from": "the Materials Project"}], "energy_above_that_mixture_meV_per_atom": 41}, "structure": {"cell": {"a": 7.424, "b": 4.278, "c": 7.708, "beta": 108.59}, "sites": [["K", "1a", 0, 0, 0], ["Na", "1e", 0.5, 0.5, 0], ["Tl", "1f", 0, 0.5, 0.5], ["Tl", "1g", 0.5, 0, 0.5], ["Cl", "2m", 0.2721, 0, 0.7788], ["Cl", "2n", 0.2577, 0.5, 0.2278]], "relaxed_in": "r²SCAN+rVV10", "before_relaxation": {"source": "a calculated one from the Alexandria database", "space_group": "P2/m", "cell": {"a": 7.657, "b": 4.421, "c": 7.772, "beta": 109.07}, "sites": [["K", "1a", 0, 0, 0], ["Na", "1e", 0.5, 0.5, 0], ["Tl", "1f", 0, 0.5, 0.5], ["Tl", "1g", 0.5, 0, 0.5], ["Cl", "2m", 0.2696, 0, 0.7755], ["Cl", "2n", 0.2572, 0.5, 0.2296]]}}, "notes_on_the_results": {"notes": ["Through its 6 Cl, Na shares edges with 2 Na and 6 Tl, and corners with 6 Tl. Through its 6 Cl, Tl1 shares edges with 2 Na and 6 Tl, and corners with 6 Na. Through its 6 Cl, Tl2 shares edges with 4 Na and 6 Tl. That count leaves out K.", "No moments survive from a start with parallel spins.", "The band gap is indirect, from the zone-boundary point k = (0, 0, 0.5) to the zone-boundary point k = (0.5, 0.5, −0.5). The least direct gap lies at the zone-boundary point k = (0, 0, 0.5). Here k is in the reciprocal axes of the conventional cell."], "on_the_method": {"known_error": "On compounds with a large volume per atom in our tests, it missed measured formation enthalpies by 0.06 eV per atom and volumes by 1.7% on average. Its competing phases and elements may have used any of our builds. Put on one zero, their energies agreed within 0.13 meV per atom in nine of ten, but about one magnetic run in fifty ended in another state."}}, "run_times": {"relaxation_and_ground_state": ["The learned potential PET-MAD, first guess at the structure, which DFT may not use (8 atoms): 11 s on 4 vCPUs (AMD EPYC).", "Our DFT code, r²SCAN+rVV10 single point, 2 runs (8 atoms): 4 s (32 k-points) and 12 s (36 k-points, spin-polarised) on 4 vCPUs.", "Our DFT code, r²SCAN+rVV10 relaxation (8 atoms, 36 k-points, 5 steps): 14 s on 4 vCPUs (Intel Xeon).", "Our DFT code, r²SCAN+rVV10 relaxation (8 atoms, 168 k-points, 3 steps): 8 s on 16 vCPUs (Intel Xeon).", "Our DFT code, r²SCAN+rVV10 single point with band energies (8 atoms, 48 k-points, bands at 110 k-points): 11 s on 16 vCPUs (Intel Xeon).", "Our DFT code, r²SCAN+rVV10 single point with band energies, 2 runs (8 atoms, 48 k-points): 4 s (bands at 10 k-points) and 10 s (bands at 63 k-points) on 4 vCPUs.", "Our DFT code, r²SCAN+rVV10+SOC single point with band energies, 2 runs (8 atoms, 32 k-points): 4 s (bands at 12 k-points) and 5 s (with a search for the band edges over many further k-points) on 16 vCPUs (AMD EPYC).", "Together these used 11 vCPU-minutes."]}}